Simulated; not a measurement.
{"formula": "Pt3B", "space_group": "Imm2", "property": "optical response and colour of a metal", "method": {"name": "r²SCAN", "program": "dft", "known_error": "In our tests on 21 metals, its reflectance near 633 nm missed the measured one by 4 percentage points in the median, but by 19 to 28 in copper, TiN and AuAl₂, and in an earlier test by 38 in VN."}, "notes": ["The spectrum is that of independent particles, without local fields or spin–orbit coupling. The free electrons' damping isn't calculated, but taken as 0.1 eV. The transitions between bands are smeared by 0.1 eV, and their lifetimes, which would smooth peaks and dips, are left out.", "A reflectance is a flat surface's at normal incidence, and the colour is that of its mirror reflection in daylight. They and ε are means over polarisations. The film is free-standing and has that mean ε, and the sunlight is AM1.5G. The sphere is far smaller than the wavelength, and a value for a range is a mean over photon energy.", "The lowest plasmon is taken as the first energy at which ε₁ rises through zero with an ε₂ under 2, or under 5 if that zero is sharp. The strongest peak of energy loss can lie far higher. Over 8 eV ε₁ often grazes zero, so the plasmon can be many eV wide, and another zero could have counted. Its energy hasn't been tested against measurement."], "structure": {"cell": {"a": 2.819, "b": 7.943, "c": 4.822}, "sites": [["Pt", "2a", 0, 0, 0], ["Pt", "4d", 0, 0.1813, 0.4976], ["B", "2b", 0, 0.5, 0.1576]], "relaxed_in": "r²SCAN", "starting_structure": "a calculated one from the Alexandria database"}, "values": {"unscreened_plasma_energy_of_free_electrons_eV": 6.17, "least_unscreened_plasma_energy_over_polarisations_eV": 5.76, "polarisation_of_plasmon_and_onset": "along a", "lowest_plasmon_eV": 22.28, "interband_onset_eV": null, "reflectance_percent": {"450 nm": 50, "550 nm": 58, "633 nm": 63, "650 nm": 64}, "permittivity_at_633_nm": {"ε1": -8.0, "ε2": 17}, "interband_ε2": {"0.5 eV": 58, "0.75 eV": 47, "1 eV": 41, "1.25 eV": 31, "1.5 eV": 25, "2 eV": 16, "3 eV": 10, "5 eV": 7.5}, "plasmonic_quality_−ε1/ε2_at_633_nm": 0.48, "colour_CIELAB": {"L*": 81, "a*": 1, "b*": 8, "C*": 8}, "sunlight_absorbed_by_an_opaque_piece_percent": 34, "daylight_through_a_10_nm_film_percent": 28, "width_of_hyperbolic_range_eV": 0.0, "absorption_of_a_small_sphere_in_water_um2_per_um3": {"400 to 700 nm": 20, "700 to 1350 nm": 4.1}, "mean_interband_ε2_from_800_to_2500_nm": 39}, "ground_state": {"method": "r²SCAN", "program": "dft", "energy_above_hull_meV_per_atom": 60, "magnetic_order": "none"}, "notes_on_the_results": {"notes": ["The free electrons' plasma energy is 6.17 eV (6.5 along a, 5.8 along b and 6.2 along c). The plasmon is given for light polarised along a, where the crystal conducts best. That polarisation's ε₁ first rises through zero at 4.64 eV, but with an ε₂ of 7.4 that is too damped to count as a plasmon. The lowest zero that is sharp, or has little loss, is the plasmon at 22.28 eV.", "Up to 8 eV, the mean ε₂ of the transitions between bands has a local peak of 63 at 0.4 eV. For light polarised along a, the ε₂ of the transitions between bands is already over 1 at 0.3 eV, the lowest energy that is looked at, so no onset is given. A clear window, in which it stays under 1 just above the plasmon, is looked for only where the plasmon lies under 5 eV.", "At 633 nm, depending on the polarisation, it reflects 59% along a, 65% along b and 64% along c, a contrast of 6 points.", "The absorption of a small sphere of it in water has no strong, clear peak between 0.5 and 5 eV, but rises to 47 μm² per μm³ by 5 eV. The sphere's plasmon needs ε₁ near −3.5 and a small ε₂.", "From 3.14 eV to 4.63 eV, ε₁ is negative for one polarisation and positive for another, and that is the widest of several such stretches. But to count as hyperbolic it has to be larger in size than ε₂ in both, and no such range is 0.05 eV wide. Within that stretch it comes nearest at 3.92 eV, where ε is −1.8 + 9.7i along a, 1.3 + 8.5i along b and 1.7 + 7.6i along c.", "The remaining notes are on the crystal's structure and ground state.", "The crystal lies 60 meV per atom above another structure of this formula, one built by analogy with a form of Be₃B, in space group P222_1."]}, "run_times": {"this_property": ["r²SCAN single point with independent-particle optics (4 atoms, 1,080 k-points, 33 empty bands): 6.6 min on 4 vCPUs (AMD EPYC)."]}}